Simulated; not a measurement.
{"formula": "Li2SnSe3", "space_group": "Cc", "property": "point defect", "of": {"defect": "interstitial Sn"}, "method": {"name": "r²SCAN+rVV10 supercell at one k-point, searched from several starting structures in PBEsol, corrected for its size, and set against HSE06's band edges", "program": "VASP 6.6.1, with our DFT code for the band edges and the permittivity, and pydefect 0.10.1 for the correction", "known_error": "This sort of defect wasn't checked systematically, but donors' levels deeper than 0.1 eV were 0.4 eV from measured ones on average, and anion vacancies' 0.6 eV; formation energies were 0.5 eV off for Schottky and Frenkel pairs, nearly all in halides, and a like calculation of neutral oxygen vacancies was 0.8 eV off."}, "notes": ["Charges from +4 to 0 were calculated, in a supercell of 48 atoms whose images lie 10.6 Å apart. There, at one mean-value k-point, away from Γ, VASP relaxed 18 defect structures with PBEsol, and then, with r²SCAN+rVV10, the best at each charge that the defect held. A relaxation stops, often at its first step in the second functional, once it is predicted to gain under 4 meV more in the first or 8 meV in the second, and that gain is counted. One that runs out of steps may have up to 50 meV left. The size correction (after Kumagai and Oba) uses a static permittivity of 7.1 to 9.6 by axis.", "Only its likeliest places were calculated, so a lower one may have been missed. Only the nearest neighbours are listed, so longer bonds may be left out.", "The remaining notes are on the crystal's structure and ground state.", "The gap in r²SCAN+rVV10 is typically 20 to 30% too narrow, by our tests."], "caution": "Some of these results are doubtful; see the notes after them.", "structure": {"cell": {"a": 12.522, "b": 7.21, "c": 7.826, "beta": 120.98}, "sites": [["Li", "4a", 0, 0.0658, 0], ["Li", "4a", 0.1739, 0.4123, 0.5264], ["Sn", "4a", 0.3172, 0.0852, -0.0068], ["Se", "4a", 0.1235, 0.0972, 0.3746], ["Se", "4a", 0.2921, 0.4174, 0.897], ["Se", "4a", 0.4575, 0.0797, 0.3828]], "relaxed_in": "r²SCAN+rVV10", "starting_structure": "a measured one from the Crystallography Open Database"}, "values": {"stable_charges": null, "transition_levels": null, "formation_energy_with_fermi_level_at_valence_band_top_eV": null, "formation_energy_with_fermi_level_in_mid_gap_eV": null}, "ground_state": {"method": "r²SCAN+rVV10", "program": "our DFT code", "energy_above_hull_meV_per_atom": 0, "magnetic_order": "none"}, "notes_on_the_results": {"notes": ["The band edges are HSE06's, by our DFT code, 2.2 eV apart. Aligned by the mean electrostatic potential, HSE06's valence-band top lies 0.32 eV below r²SCAN+rVV10's, and its conduction-band bottom 0.21 eV above r²SCAN+rVV10's, whose gap is 1.68 eV with the supercell's settings. These values leave out spin–orbit coupling, which narrows the ground state's gap by 0.07 eV. Unless it is said below, a deep level stays put while those edges move, so its depth changes by that edge's shift.", "The defect's levels aren't settled, since at a charge of +4 and 0 the whole cell rearranged. Started from the same rearrangement, the perfect supercell gains nothing that matters in PBEsol, so the rearrangement is the defect's own, and reaches too far for this cell.", "The study goes on without counting those runs of the defect, so none of the numbers below is settled. That leaves no calculated state at a charge of +4, though one there may be stable. It may lie far lower, so any formation energy below may be far too high, and any charge beyond those that were calculated is a guess. As the Fermi level rises through the gap, the defect's charge goes from +2 to +1, then 0. (+2/+1) lies 1.00 eV above the valence-band top and 1.21 eV below the conduction-band bottom: its electron traps itself on and around one Sn (one with 4 Se neighbours). That comes from the closed shell's own orbital, counted from the band edge, which avoids the self-interaction that spreads such a carrier. This level moves with that edge, so HSE06's shift is no part of its depth. In our tests an electron that spreads this far over its neighbours came out up to 1 eV deeper than in HSE06, where that charge often wasn't stable. (+1/0) isn't settled: it comes out 2.17 eV above the valence-band top and 0.03 eV below the conduction-band bottom, but would move towards the trapped electron's level by as much as that one is too deep. The crossing (+2/0) doesn't depend on that, and lies 1.59 eV above the valence-band top.", "At a charge of +2, it has 6 Se at 2.76 to 3.26 Å, 3 Li at 2.89 to 3.25 Å and 1 Sn at 3.28 Å. At a charge of 0, it has 5 Se at 2.54 to 3.07 Å and 2 Li at 2.85 Å. At a charge of +1 the defect has the trapped electron. 25% of its orbital is on one Sn, with 51% in all on four Se nearby. The Sn's 4 bonds to Se, of 2.44 to 2.67 Å, lengthen by between 0.08 and 0.20 Å. The Sn moves 0.21 Å relative to those neighbours.", "Formation energy, not settled: 1.81 eV with the Fermi level in mid-gap (−0.30 eV at the valence-band top and 2.88 eV at the conduction-band bottom), under the conditions of growth that favour the defect most, with a chemical potential, counted from the element at 0 K, of −0.50 eV for Sn, in equilibrium with solid Li₄SnSe₄ from the Materials Project and solid SnSe from the Materials Project. Under the conditions that favour it least, it costs 0.91 eV more. Where the energy is below zero, the defect would form until it had moved the Fermi level.", "At a charge of +1 the defect can capture a hole from the valence-band top, which frees 1.00 eV. Its luminescence isn't settled, since its levels aren't, so these numbers are only for information. The atoms then move, by 6.7 amu^½ Å in mass-weighted distance, and give 0.56 eV to phonons, so the emission peaks at 0.44 eV. Of that relaxation, 0.12 eV is the correction for the cell's size, mostly for the ions' polarisation beyond it. The motion and its forces are only those within the cell. By the forces that set off that motion, the phonons' mean energy is 18 meV, and so the Huang–Rhys factor is 31. That makes the band 0.24 eV wide at half its height in the cold, and 0.41 eV at 300 K. The two states' parabolas cross 0.08 eV up, which is the classical barrier to capture without light. Any error in HSE06's gap passes into these energies.", "At a charge of +4, +2 and 0 at least one starting structure didn't settle, or rearranged the whole cell, and is left out. No run was made at a negative charge, since the search stops where PBEsol shows no level of the defect's own for more electrons, so such a state isn't ruled out.", "These further numbers aren't settled. States at a charge of +4 and 0 aren't counted, since the whole cell rearranged. If they are counted, then by r²SCAN+rVV10's own states, at +4, +3, +2, +1 and 0, without the trapped one, (+4/+2) lies 0.02 eV above the valence-band top, and (+2/0) lies 0.99 eV below the conduction-band bottom."]}, "run_times": {"this_property": ["Our DFT code, r²SCAN single point, 2 runs (12 atoms): 12 s (36 k-points) and 18 s (5×5×5 k-mesh) on 4 vCPUs (AMD EPYC 9R45).", "Our DFT code, r²SCAN single point with band energies, 3 runs (12 atoms): from 23 s (36 k-points, bands at 5 k-points) to 43 s (36 k-points, bands at 75 k-points) on 4 vCPUs (Intel Xeon), summing to 99 s.", "Our DFT code, HSE06 single point (12 atoms, 36 k-points): 84 s on 16 vCPUs (Intel Xeon).", "Our DFT code, r²SCAN DFPT Γ-point phonons, permittivity and Born charges with their ground state (12 atoms, 48 k-points, further k-points of its own for the field's response): 95 s on 16 vCPUs (AMD EPYC).", "pydefect, finite-size charge corrections, 22 runs: 1 to 3 s each on 4 vCPUs (AMD EPYC), summing to 40 s.", "Its runs, timed or not, include those on the perfect crystal, and any on an element, but not those behind its hull of competing phases."]}}